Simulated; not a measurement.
{"formula": "Sc8OsAg2", "space_group": "C2/m", "property": "orbital make-up of the electronic states", "method": {"name": "r²SCAN, with Löwdin's projections of the states", "program": "our DFT code", "known_error": "In our tests on 61 crystals, our DFT code and VASP agreed within 0.05 eV on a centre and 1 point on a share nine times in ten, but another choice of orbitals often changes a share by 10 to 60% of itself, and typically moves a centre by 0.1 eV, or by 0.3 for an early metal's d and 0.7 for a metal's p."}, "notes": ["Our DFT code projects the states on free atoms' orbitals, made orthogonal by Löwdin's method, and our own script averages over energy, so counts and shares are approximate.", "A shell's centre is the mean energy of the middle 80% of its filled states, over all its element's atoms, and its marks are the means around their 10% and 90% points. Its count includes its share of the bonds, so a formally empty shell has one too.", "Energies are from the Fermi level, and states are counted down to −12 eV, or −17 for Sc 3d. A shell may have gaps between its marks, so its centre is a mean and needn't be a level. Weight in a distant band can pull a mark far out, and the centre too.", "Densities of states are of both spins, and are converged to about 5%, except beside narrow peaks and in dips. Those at the Fermi level are averaged over about 0.1 eV, so beside a steep edge they take in its tail.", "The rest of the states lies in shells that aren't named, such as most elements' outer s, or in no orbital, as between the atoms. Most metals' empty p shells aren't projected on, so their neighbours' counts and shares take in part of that weight.", "The d shell of Sc is wide enough to take in part of the neighbours' states, so its weight in the filled states and at the Fermi level can be too high.", "These states are calculated without spin–orbit coupling, which would split Os 5d."], "values": {"filled_shells": {"Sc 3d": {"electrons_per_atom": 1.9, "centre_eV": -1.3, "lower_mark_eV": -3.6, "upper_mark_eV": -0.2}, "Os 5d": {"electrons_per_atom": 7.2, "centre_eV": -2.35, "lower_mark_eV": -2.8, "upper_mark_eV": -1.6}, "Ag 4d": {"electrons_per_atom": 9.7, "centre_eV": -5.4, "lower_mark_eV": -5.5, "upper_mark_eV": -5.3}}, "states_at_the_fermi_level_per_eV_per_atom": 0.3, "mean_states_per_eV_per_atom_in_ranges_from_the_fermi_level": {"−1.5 to 0 eV": 0.78, "−0.3 to 0 eV": 0.86, "0 to 0.3 eV": 0.42, "0 to 1.5 eV": 1.21}, "shares_at_the_fermi_level_percent": {"Sc 3d": 73, "Os 5d": 2, "Ag 4d": 1, "the rest": 24}, "states_at_the_fermi_level_per_eV_per_atom_of_its_element": {"Sc 3d": 0.3, "Os 5d": 0.053, "Ag 4d": 0.024}}, "structure": {"cell": {"a": 15.981, "b": 4.872, "c": 6.458, "beta": 109.84}, "sites": [["Sc", "4i", 0.0955, 0, 0.4313], ["Sc", "4i", 0.1617, 0, 0.9602], ["Sc", "4i", 0.3073, 0, 0.7131], ["Sc", "4i", 0.4739, 0, 0.2036], ["Os", "2a", 0, 0, 0], ["Ag", "4i", 0.3184, 0, 0.3034]], "relaxed_in": "r²SCAN", "starting_structure": "a calculated one from the Open Quantum Materials Database"}, "ground_state": {"method": "r²SCAN", "program": "our DFT code", "energy_above_hull_meV_per_atom": 0, "magnetic_order": "none"}, "notes_on_the_results": {"notes": ["Within 1.5 eV of the Fermi level the density of states, per eV and atom and averaged over about 0.1 eV, is highest (1.76) at +0.85 eV. Within 1.5 eV of the Fermi level it is lowest (0.28) at +0.05 eV."]}, "run_times": {"this_property": ["Our DFT code, r²SCAN single point with density of states (11 atoms, 384 k-points, 2,156-point k-mesh for the density of states): 40 s on 16 vCPUs (AMD EPYC)."]}}